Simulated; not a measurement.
{"formula": "Tl2CaFe3F12", "space_group": "C2/m", "property": "relaxed structure and formation energy", "method": {"name": "r²SCAN+U (U = 2.5 eV on Fe)", "program": "our DFT code", "known_error": "On oxides and halides with a U in our tests, it missed measured formation enthalpies by 0.03 eV per atom and volumes by 1% on average. Its competing phases and elements may have used any of our builds. Put on one zero, their energies agreed within 0.13 meV per atom in nine of ten, but about one magnetic run in fifty ended in another state."}, "notes": ["DFT took every step of the relaxation. No distortion of lower symmetry was looked for, except any that an order of spins or orbitals brings, so the crystal may be unstable against one.", "The values with spin–orbit coupling rest on a further run, with no atom moved and the spins started along c. All the others leave it out. In our tests on six compounds, our DFT code and VASP differed by 0.01 eV per atom on average in the coupling's effect on the formation energy.", "The hull is built from a list of measured and predicted phases of these elements, in the same method. Most of those were relaxed by a learned potential and then loosely by DFT, which in a few left the potential's cell as it was.", "The energies of the metals with a U, and of O₂, F₂ and Cl₂, each have a shift that is fitted to measured formation enthalpies.", "In our tests on fluorides of Cr and Co, the method favoured the metal's higher valence by about 0.2 eV per metal atom, which bears on the energy above the hull.", "A label such as Fe1 counts that element's sites, in the structure's order.", "The formation energy is relative to hcp Tl, fcc Ca, Fe's fitted energy and F₂'s fitted energy.", "Our list of phases has no other structure of this formula, so none was compared.", "In our tests on five chlorides and bromides, the gap in r²SCAN with a U was up to 1.5 eV too narrow. We have tested no fluoride, whose gap may be several eV too narrow.", "r²SCAN+U can choose the wrong magnetic order, or give one to a crystal that really has none.", "With a U, an order of the d orbitals can distort a crystal far more than it really does."], "caution": "Some of these results are doubtful; see the notes after them.", "values": {"formation_energy_eV_per_atom": -2.735, "energy_above_hull_meV_per_atom": 32, "band_gap_eV": 0.77, "gap_is_direct": true, "least_direct_gap_eV": 0.77, "density_g_per_cm3": 4.67, "volume_Å3_per_atom": 16.68, "magnetic_order": "ferrimagnetic", "kind_of_order_is_decided_in_this_method": false, "net_moment_μB_per_formula_unit": 4.0, "formation_energy_with_spin_orbit_eV_per_atom": -2.712, "band_gap_with_spin_orbit_eV": 0.77, "dimensions_of_bonding": 3, "is_polar": false, "nearest_neighbours_Å": {"Fe–F": 1.91, "Ca–F": 2.26, "Tl–F": 2.69}, "neighbours": {"Tl": "5 F (1 at 2.69, 2 at 2.85 and 2 at 3.04 Å) [1 more F at 3.34 Å]", "Ca": "6 F at 2.26 Å [CaF₆ octahedron, angles 77 to 103°]", "Fe1": "6 F (2 at 1.98 and 4 at 2.11 Å) [FeF₆ octahedron, angles 79 to 101°]", "Fe2": "6 F (2 at 1.91, 2 at 1.94 and 2 at 1.95 Å) [FeF₆ octahedron]", "F1 and F4": "1 Fe at 1.94 to 1.98 Å, 1 Ca at 2.26 Å and 1 Tl at 2.69 to 2.85 Å", "F2": "2 Fe at 1.95 Å (149° apart)", "F3": "2 Fe at 1.91 and 2.11 Å (137° apart) and 1 Tl at 3.04 Å"}, "shortest_distances_of_other_pairs_Å": {"Ca–Fe": 3.71, "Fe–Fe": 3.75, "Tl–Fe": 3.77, "Tl–Ca": 3.8}, "lowest_mixture_of_other_formulas": [{"formula": "TlFe2F6", "space_group": "Pnma", "share_of_atoms": 0.5, "formation_energy_eV_per_atom": -2.481, "structure_is_by_analogy": true}, {"formula": "TlFeF4", "space_group": "C2/c", "share_of_atoms": 0.333, "formation_energy_eV_per_atom": -2.45, "structure_is_by_analogy": true}, {"formula": "CaF2", "space_group": "Fm-3m", "share_of_atoms": 0.167, "formation_energy_eV_per_atom": -4.259, "structure_is_from": "the Materials Project"}], "energy_above_that_mixture_meV_per_atom": 32}, "structure": {"cell": {"a": 12.961, "b": 7.529, "c": 7.412, "beta": 123.89}, "sites": [["Tl", "4i", 0.3341, 0, 0.1586], ["Ca", "2a", 0, 0, 0], ["Fe", "2c", 0, 0, 0.5], ["Fe", "4f", 0.25, 0.25, 0.5], ["F", "4i", 0.0951, 0, 0.8209], ["F", "4i", 0.2955, 0, 0.568], ["F", "8j", 0.1053, 0.2165, 0.5047], ["F", "8j", 0.1576, 0.1947, 0.1931]], "relaxed_in": "r²SCAN+U (U = 2.5 eV on Fe)", "before_relaxation": {"source": "a calculated one from the Alexandria database", "space_group": "R-3m", "cell": {"a": 7.651, "c": 17.967}, "sites": [["Tl", "6c", 0, 0, 0.3612], ["Ca", "3a", 0, 0, 0], ["Fe", "9d", 0.5, 0, 0.5], ["F", "18h", 0.1247, 0.8753, 0.172], ["F", "18h", 0.1556, 0.8444, 0.943]]}}, "notes_on_the_results": {"notes": ["The crystal's relaxation began in space group R-3m with 18 atoms in the primitive cell, and didn't keep that symmetry.", "Through its 5 F, Tl shares a face with 1 Ca, edges with 2 Fe, and corners with 3 Fe. Through its 6 F, Ca shares faces with 2 Tl, and corners with 6 Fe. Through its 6 F, Fe1 shares corners with 6 Tl, 2 Ca and 4 Fe (Fe–F–Fe 137°). Through its 6 F, Fe2 shares edges with 2 Tl, and corners with 2 Ca and 4 Fe (Fe–F–Fe 137 to 149°).", "Started from a learned potential's guess instead, DFT relaxes the crystal into another form, which isn't clearly lower.", "The magnetic order is undecided, since the lowest states are too close to rank with confidence.", "Occupations of the d shells' natural orbitals, out of 1 for each spin, with U = 2.5 eV on Fe: Fe2, majority 0.99 × 5 and minority 0.22, 0.19, 0.08 × 2, 0.07; Fe1, majority 1.00 × 3, 0.99 × 2 and minority 0.98, 0.10, 0.06, 0.03 × 2.", "The electrons with a U may settle in several states, and this is the lowest that a search found in this cell. The orbitals with a U have less symmetry than the starting structure, and the atoms were free to follow.", "The band gap is direct, at the zone-boundary point k = (0.5, 0.5, −0.5). Both edges of the gap belong to the minority spin. The conduction bands are as low at the zone-boundary point k = (0.5, 0.5, 0), to within 0.01 eV. Here k is in the reciprocal axes of the conventional cell."]}, "run_times": {"relaxation_and_ground_state": ["The learned potential PET-OMat, first guess at the structure, which DFT may not use (18 atoms): 8 s on 4 vCPUs (AMD EPYC).", "Our DFT code, r²SCAN+U single point, 21 runs (18 atoms): from 16 s (48 k-points, light settings) to 45 s (3×3×3 k-mesh, spin-polarised) on 4 vCPUs (Intel Xeon), summing to 9.9 min.", "Our DFT code, r²SCAN+U single point, 35 runs (spin-polarised): from 8 s (18 atoms, 3×3×3 k-mesh, light settings) to 81 s (36 atoms, 24 k-points, light settings) on 16 vCPUs, summing to 16 min.", "Our DFT code, r²SCAN+U search for the lowest filling of the orbitals, 6 runs (18 atoms, spin-polarised, light settings): from 46 s (12 k-points) to 14 min (2×2×2 k-mesh) on 4 vCPUs (Intel Xeon), summing to 32 min.", "Our DFT code, r²SCAN+U relaxation, 29 runs (spin-polarised): from 19 s (18 atoms, 4×4×4 k-mesh, 5 steps) to 8.7 min (36 atoms, 108 k-points, 18 steps) on 16 vCPUs (Intel Xeon), summing to 64 min.", "Our DFT code, r²SCAN+U single point with band energies, 3 runs (18 atoms, spin-polarised): from 18 s (48 k-points, bands at 16 k-points) to 65 s (128 k-points, bands at 69 k-points) on 16 vCPUs (Intel Xeon), summing to 2.1 min.", "Our DFT code, r²SCAN+U+SOC single point with band energies (18 atoms, 48 k-points, bands at 16 k-points): 59 s on 16 vCPUs (Intel Xeon).", "Together these used 25 vCPU-hours."]}}